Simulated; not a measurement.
{"formula": "SnP", "space_group": "I4mm", "property": "vacancy", "of": {"defect": "P vacancy", "charge": 0}, "method": {"name": "r²SCAN supercell, relaxed in a fixed cell", "program": "dft", "known_error": "In 25 pure metals the vacancy's energy was 0.3 eV from the measured one on average and up to 1.1 eV off; no alloy or metallic compound was checked, and of magnetic compounds only two oxides, whose O vacancies were 0.3 and 0.9 eV too high."}, "notes": ["It is in a supercell of 54 atoms that repeats every 11.5 Å.", "Its cell was run without spin, so no moment was looked for.", "In the compound the chemical potential of P is at most its element's, and wherever it is lower, the vacancy costs less by as much.", "The values leave out spin–orbit coupling.", "The remaining notes are on the crystal's structure and ground state.", "The measured crystal that matches it was made under high pressure, and may be only metastable at normal pressure.", "A real form can lie above another if it is made at high pressure or temperature. DFT can also misrank two forms, as r²SCAN puts rutile above anatase, and hcp Co above bcc."], "caution": "Some of these results are doubtful; see the notes after them.", "values": {"formation_energy_with_its_atom_put_in_its_element_eV": 0.94, "the_same_with_no_atom_moved_eV": 1.34, "element_as": "black P (space group Cmce; measured enthalpies usually start from red P or else from white P, which lies higher)", "change_of_net_moment_muB": null}, "structure": {"cell": {"a": 3.835, "c": 6.093}, "sites": [["Sn", "2a", 0, 0, 0], ["P", "2a", 0, 0, 0.4282]], "relaxed_in": "r²SCAN", "starting_structure": "a measured one from the Crystallography Open Database"}, "ground_state": {"method": "r²SCAN", "program": "dft", "energy_above_hull_meV_per_atom": 41, "magnetic_order": "none"}, "notes_on_the_results": {"notes": ["The energy with no atom moved is rough, since it adds the gain by relaxing as found on the relaxation's coarser k-points.", "Relaxing moves the nearest atoms: 5 Sn by 0.05 to 0.70 Å inwards. The distances that shorten by 0.4 Å or more, to under 3.6 Å, are 4 Sn–Sn from 4.08 to 3.52 Å.", "The final run's finer k-points raised the vacancy's energy by 0.19 eV, which is included. A learned potential (PET-OMat) gave DFT its first guess, and found no other low minimum by pushing the atoms around this vacancy. From the undistorted crystal, DFT reached the same energy.", "The remaining notes are on the crystal's structure and ground state.", "The crystal lies 41 meV per atom above another structure of this formula, one from our own calculations in space group P-3."]}, "run_times": {"this_property": ["The learned potential PET-OMat, relaxations of a supercell with a vacancy (53 atoms, 1 defect position): 27 s on 16 vCPUs (AMD EPYC).", "r²SCAN relaxation in a fixed cell, 3 runs (16 k-points): from 19 s (54 atoms, 4 steps) to 48 s (53 atoms, 4 steps) on 16 vCPUs (Intel Xeon), summing to 1.9 min.", "r²SCAN single point, 2 runs (2 atoms): 8 s (432 k-points) and 18 s (15×15×15 k-mesh) on 4 vCPUs (Intel Xeon).", "r²SCAN single point, 2 runs (53 atoms): 23 s (16 k-points) and 68 s (5×5×5 k-mesh) on 16 vCPUs (Intel Xeon).", "Together these used 63 vCPU-minutes.", "Its runs, timed or not, include those on the perfect crystal, but not any shared ones behind its element's energy."]}}